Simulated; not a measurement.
{"material": "amorphous SiO₂/largely crystalline HfO₂ with an oxide layer of 75% Tl and 25% Sc", "family": "dipole layers between amorphous silica and largely crystalline hafnia", "design": {"dopant": "Sc", "codopant": "Tl", "share": 75}, "added_cations_1e14_per_cm2": {"Sc": 1.81, "Tl": 5.44}, "method": "Learned potentials made this structure. NEP89 quenched the two films, and PET-MAD relaxed them, and then, with every mass set to 25 u, melted the middle of the stack at 5000 K, held it at 3200 K for 4.5 ps, cooled it to 1400 K in 9 ps and then to 100 K, and relaxed it. r²SCAN at 500 eV (PAW, Γ point, dipole correction) then relaxed it for up to 12 steps, towards 0.12 eV/Å. Atoms tagged 0 stayed where the potentials put them, and those tagged 2 moved as one body. The undoped stacks' and crystalline oxides' values were calculated beforehand in the DFT code, with the same PAW files. A threshold shift is the vacuum step of a blank, which is the same stack with a layer of HfO₂, less this stack's.", "check_against_measurements": "This method missed its check: for six elements, differences between mean shifts were 0.32 V off, where 0.25 was allowed and predicting no change gives 0.44. That supports a large change's direction, and not its size. The other quantities are unchecked. Measured with Sc alone, in other stacks: −0.05 V for a whole film of its oxide, with fixed charge taken out (Adachi et al., ECS Transactions 11(4), 157, 2007). No measured shift was compared for Tl.", "limits": "There is no silicon channel, gate metal or fixed charge, and the layer was put at the interface by hand. The potentials have no explicit long-range electrostatics. PET-MAD's energies favour large dipoles more than r²SCAN's do, so it probably exaggerates differences between layers. The slab's free faces can set its gap. The melt's height is fixed by an assumed volume for each oxide, which the added thickness mostly repeats.", "note": "This is one small glass. Its step scatters from glass to glass by 0.6 to 1.2 V, depending on the layer, so only the mean of many is a prediction. A state's shares are as the DFT code divides it among the atoms, and another division would give other shares.", "zero_of_the_shifts": "The blank only adds HfO₂ to HfO₂, which should shift nothing, yet its vacuum step lies 0.26 ± 0.05 V from that of the stack with no layer, for an unknown cause. So the zero of these shifts is unsure by about that much, and those from the blank were mostly more negative than the measured ones.", "threshold_shift_of_all_cells_V": {"mean": -1.043, "standard_error": 0.072, "cells": 125, "mean_from_the_stack_with_no_layer": -0.776}, "r2SCAN": {"vacuum_step_hafnia_less_silica_eV": -1.865, "slab_gap_eV": 3.116, "highest_filled_state_shares": {"Si": 0.02, "O": 0.56, "Hf": 0.01, "Sc": 0.0, "Tl": 0.4}, "lowest_empty_state_shares": {"Si": 0.01, "O": 0.35, "Hf": 0.18, "Sc": 0.01, "Tl": 0.46}, "threshold_shift_V": -0.227, "largest_force_left_eV_per_angstrom": 0.086, "dopants": {"Sc": {"effective_coordination_number": 5.12, "oxygen_bond_angstrom": 2.099, "share_of_its_oxygens_on_Si": 0.27, "share_of_its_oxygens_on_Hf": 0.73}, "Tl": {"effective_coordination_number": 3.55, "oxygen_bond_angstrom": 2.609, "share_of_its_oxygens_on_Si": 0.73, "share_of_its_oxygens_on_Hf": 0.36}}, "Si_O_Si_bridges": 43, "oxygens_on_one_Si": 10, "O_O_bonds": 0}, "structure_from_the_learned_potentials": {"cell_angstrom": [10.5, 10.5, 29.0], "elements": "Si O Si Si Si O O O O Si O O Si O O O O O Si O O Si O O Si Si O Si O Si O O O O Si O O Si O Si O O O Si Si O Si Si Si O Si O O O Si O O O O O O O O Si O O O O O Si O O O Hf Hf Hf Hf Hf Hf O Hf O Hf O O O O O Hf Hf O O O O Hf O O O Hf O O O O O Hf O O O O Hf Hf Hf Hf O O O O O O O O Hf O Hf O O O Hf O O O O Hf O O O O Hf O Hf O O Hf O Sc O Sc O O Tl Tl Tl Tl O Tl O Tl O", "tags": "11110110001110111110001100100110001001000111100100111100011001000011011112122121111121212221122221111212121121221211221111211221112211222222122211111111111111", "positions_angstrom": [[8.623, 7.545, 14.766], [7.0, 7.526, 14.633], [8.562, 9.123, 12.037], [2.614, 7.82, 9.42], [8.864, 7.868, 6.405], [9.421, 0.02, 12.029], [0.903, 5.01, 11.679], [5.533, 2.681, 6.743], [7.373, 4.471, 6.103], [2.384, 2.802, 8.958], [5.029, 0.1, 10.762], [9.262, 4.11, 10.363], [4.302, 4.209, 11.65], [10.433, 10.126, 8.634], [3.227, 9.32, 9.474], [8.855, 1.307, 9.839], [8.672, 8.305, 10.629], [3.091, 1.461, 9.629], [7.684, 7.616, 9.432], [9.747, 3.645, 5.454], [7.304, 3.575, 8.547], [9.928, 2.061, 5.834], [5.625, 3.832, 12.55], [1.639, 6.907, 13.427], [4.35, 5.27, 8.863], [6.373, 3.944, 7.253], [2.012, 7.329, 10.852], [0.784, 9.171, 7.622], [3.167, 4.187, 8.744], [1.989, 6.19, 12.019], [10.317, 2.447, 11.898], [6.188, 0.344, 5.724], [8.029, 0.079, 7.569], [1.421, 7.861, 8.307], [0.209, 3.748, 10.956], [2.064, 2.247, 7.495], [4.922, 0.519, 8.077], [6.48, 2.519, 13.035], [10.311, 8.581, 6.484], [8.949, 4.845, 6.236], [3.718, 6.763, 8.942], [1.672, 5.072, 15.331], [9.074, 8.299, 13.353], [8.46, 4.626, 9.079], [4.101, 0.192, 9.437], [1.906, 10.106, 6.938], [2.13, 1.106, 6.362], [9.046, 1.49, 11.43], [5.07, 1.144, 6.576], [5.334, 5.141, 7.594], [5.546, 10.29, 12.262], [7.027, 9.624, 12.266], [7.681, 2.124, 11.993], [7.82, 5.991, 9.634], [7.746, 10.481, 5.964], [3.649, 1.097, 5.778], [9.071, 6.394, 5.73], [5.035, 4.809, 10.276], [3.236, 3.065, 11.633], [9.815, 1.931, 7.463], [0.899, 1.515, 5.363], [5.496, 1.212, 13.039], [9.45, 4.824, 7.792], [9.256, 0.728, 8.402], [8.181, 7.773, 7.89], [7.981, 8.925, 5.524], [3.491, 5.563, 12.16], [7.075, 2.751, 14.486], [8.751, 1.072, 5.246], [2.223, 6.549, 14.936], [6.203, 8.032, 9.753], [1.04, 3.128, 9.742], [5.013, 8.647, 16.495], [7.03, 9.274, 23.324], [5.07, 7.745, 18.268], [8.78, 6.69, 22.225], [5.278, 1.438, 22.223], [3.626, 5.154, 19.614], [5.278, 6.687, 22.226], [7.002, 6.834, 18.128], [6.978, 5.253, 19.567], [0.466, 3.51, 18.664], [8.746, 2.622, 18.3], [1.753, 6.077, 19.936], [1.777, 0.069, 23.694], [1.752, 10.386, 18.13], [0.033, 5.281, 21.746], [3.307, 3.535, 18.465], [0.029, 9.276, 23.325], [1.778, 6.688, 22.23], [0.025, 0.03, 21.741], [3.234, 8.491, 19.046], [6.767, 3.931, 18.001], [3.527, 0.025, 21.739], [0.029, 4.024, 23.327], [7.03, 2.551, 21.935], [1.776, 2.874, 23.75], [5.255, 6.512, 20.07], [8.933, 7.691, 18.116], [3.847, 6.581, 14.781], [8.794, 6.518, 20.019], [8.78, 8.125, 23.752], [1.775, 1.109, 20.132], [5.278, 0.066, 23.696], [7.06, 0.112, 19.654], [0.03, 7.807, 21.935], [10.145, 1.16, 17.926], [1.628, 2.228, 16.059], [8.777, 0.067, 23.7], [3.492, 10.42, 19.46], [8.78, 1.439, 22.225], [3.529, 9.274, 23.323], [1.784, 2.026, 17.935], [1.778, 8.128, 23.754], [5.507, 9.407, 19.306], [7.016, 1.427, 18.134], [7.031, 0.024, 21.739], [3.528, 7.8, 21.938], [5.251, 1.289, 20.131], [10.309, 6.082, 17.796], [0.237, 8.433, 18.886], [5.245, 2.603, 18.58], [0.028, 2.558, 21.932], [5.128, 8.046, 14.678], [8.649, 4.013, 19.766], [7.03, 7.801, 21.936], [8.776, 5.316, 23.697], [0.033, 10.398, 19.431], [8.83, 1.236, 20.12], [4.64, 9.294, 13.17], [5.279, 2.874, 23.749], [3.525, 5.273, 21.743], [10.399, 5.121, 19.646], [5.314, 4.011, 20.024], [7.026, 5.275, 21.741], [3.528, 2.551, 21.936], [5.277, 5.316, 23.699], [3.527, 4.023, 23.327], [8.78, 2.875, 23.752], [1.776, 1.44, 22.221], [3.878, 1.189, 17.942], [5.279, 8.126, 23.75], [7.029, 4.022, 23.325], [1.778, 5.317, 23.706], [1.826, 7.44, 18.093], [8.493, 9.404, 19.036], [10.315, 4.903, 16.081], [8.986, 8.299, 16.179], [3.676, 6.261, 17.945], [6.651, 4.818, 15.609], [1.127, 10.113, 15.538], [8.848, 1.326, 15.116], [5.948, 6.89, 11.763], [9.107, 3.424, 16.513], [2.332, 1.05, 12.311], [1.764, 7.6, 16.079], [3.45, 3.333, 15.114], [9.218, 6.046, 14.904]]}, "structure_after_r2SCAN": {"cell_angstrom": [10.5, 10.5, 29.0], "elements": "Si O Si Si Si O O O O Si O O Si O O O O O Si O O Si O O Si Si O Si O Si O O O O Si O O Si O Si O O O Si Si O Si Si Si O Si O O O Si O O O O O O O O Si O O O O O Si O O O Hf Hf Hf Hf Hf Hf O Hf O Hf O O O O O Hf Hf O O O O Hf O O O Hf O O O O O Hf O O O O Hf Hf Hf Hf O O O O O O O O Hf O Hf O O O Hf O O O O Hf O O O O Hf O Hf O O Hf O Sc O Sc O O Tl Tl Tl Tl O Tl O Tl O", "tags": "11110110001110111110001100100110001001000111100100111100011001000011011112122121111121212221122221111212121121221211221111211221112211222222122211111111111111", "positions_angstrom": [[8.513, 7.713, 14.754], [6.878, 7.688, 14.618], [8.515, 9.172, 12.001], [2.617, 7.82, 9.411], [8.864, 7.868, 6.405], [9.374, 0.064, 12.002], [0.891, 5.019, 11.723], [5.533, 2.681, 6.743], [7.373, 4.471, 6.103], [2.384, 2.802, 8.958], [5.05, 0.181, 10.716], [9.272, 4.163, 10.352], [4.264, 4.22, 11.674], [10.433, 10.126, 8.634], [3.226, 9.322, 9.498], [8.859, 1.345, 9.817], [8.634, 8.337, 10.605], [3.069, 1.451, 9.62], [7.652, 7.633, 9.416], [9.747, 3.645, 5.454], [7.304, 3.575, 8.547], [9.928, 2.061, 5.834], [5.585, 3.844, 12.575], [1.546, 7.037, 13.371], [4.35, 5.27, 8.863], [6.373, 3.944, 7.253], [2.015, 7.309, 10.831], [0.784, 9.171, 7.622], [3.167, 4.187, 8.744], [1.963, 6.223, 12.036], [10.274, 2.485, 11.901], [6.188, 0.344, 5.724], [8.029, 0.079, 7.569], [1.421, 7.861, 8.307], [0.202, 3.774, 10.959], [2.064, 2.247, 7.495], [4.922, 0.519, 8.077], [6.487, 2.54, 13.019], [10.311, 8.581, 6.484], [8.949, 4.845, 6.236], [3.718, 6.763, 8.942], [1.536, 5.586, 15.574], [9.001, 8.361, 13.32], [8.448, 4.646, 9.072], [4.094, 0.193, 9.421], [1.906, 10.106, 6.938], [2.13, 1.106, 6.362], [9.006, 1.533, 11.409], [5.07, 1.144, 6.576], [5.334, 5.141, 7.594], [5.521, 10.362, 12.217], [6.978, 9.665, 12.227], [7.618, 2.172, 11.893], [7.776, 6.002, 9.617], [7.746, 10.481, 5.964], [3.649, 1.097, 5.778], [9.071, 6.394, 5.73], [4.994, 4.834, 10.304], [3.2, 3.076, 11.628], [9.815, 1.931, 7.463], [0.899, 1.515, 5.363], [5.485, 1.25, 13.04], [9.45, 4.824, 7.792], [9.256, 0.728, 8.402], [8.181, 7.773, 7.89], [7.981, 8.925, 5.524], [3.446, 5.559, 12.252], [7.166, 2.767, 14.424], [8.751, 1.072, 5.246], [2.051, 6.967, 14.939], [6.17, 8.06, 9.713], [1.046, 3.137, 9.759], [4.748, 9.114, 16.374], [6.568, 9.798, 23.229], [4.64, 8.256, 18.176], [8.318, 7.214, 22.13], [4.815, 1.962, 22.128], [3.171, 5.685, 19.533], [4.816, 7.211, 22.131], [6.574, 7.353, 18.057], [6.531, 5.777, 19.469], [0.044, 4.126, 18.494], [8.21, 3.125, 18.233], [1.316, 6.624, 19.871], [1.314, 0.593, 23.598], [1.305, 10.954, 18.011], [-0.429, 5.805, 21.651], [2.828, 4.041, 18.442], [-0.433, 9.8, 23.23], [1.316, 7.212, 22.134], [-0.437, 0.554, 21.646], [2.774, 9.045, 18.847], [6.315, 4.434, 17.938], [3.064, 0.55, 21.644], [-0.433, 4.548, 23.232], [6.568, 3.075, 21.84], [1.314, 3.399, 23.655], [4.799, 7.049, 19.981], [8.534, 8.186, 18.02], [3.682, 6.915, 14.814], [8.359, 7.05, 19.931], [8.318, 8.649, 23.657], [1.312, 1.649, 20.029], [4.816, 0.59, 23.6], [6.601, 0.601, 19.552], [-0.432, 8.331, 21.84], [9.708, 1.737, 17.892], [0.952, 3.081, 16.051], [8.314, 0.591, 23.604], [3.034, 10.95, 19.347], [8.318, 1.963, 22.129], [3.067, 9.798, 23.228], [1.302, 2.594, 17.874], [1.316, 8.652, 23.658], [5.032, 9.923, 19.218], [6.517, 1.922, 18.06], [6.568, 0.548, 21.644], [3.066, 8.324, 21.842], [4.768, 1.809, 20.03], [9.978, 6.622, 17.754], [-0.181, 8.973, 18.803], [4.778, 3.134, 18.498], [-0.434, 3.082, 21.837], [5.041, 8.281, 14.662], [8.212, 4.55, 19.669], [6.567, 8.325, 21.841], [8.313, 5.84, 23.601], [-0.43, 10.918, 19.331], [8.346, 1.742, 20.038], [4.554, 9.37, 13.066], [4.816, 3.398, 23.654], [3.063, 5.798, 21.648], [9.952, 5.668, 19.57], [4.861, 4.543, 19.936], [6.564, 5.799, 21.646], [3.066, 3.075, 21.84], [4.814, 5.84, 23.604], [3.065, 4.547, 23.231], [8.318, 3.399, 23.657], [1.314, 1.964, 22.126], [3.41, 1.722, 17.8], [4.817, 8.65, 23.654], [6.567, 4.546, 23.229], [1.316, 5.842, 23.611], [1.363, 7.908, 17.96], [8.045, 9.946, 18.854], [10.204, 5.051, 16.243], [8.755, 8.629, 16.094], [3.244, 6.778, 17.868], [6.599, 4.91, 15.351], [2.049, 10.607, 15.575], [9.204, 1.586, 15.106], [5.936, 6.906, 11.739], [8.642, 3.852, 16.485], [2.234, 0.995, 12.147], [1.56, 8.176, 15.916], [3.068, 3.775, 14.97], [9.128, 6.247, 14.991]]}, "run_times": ["melt and quench of 2 cells with the learned potential PET-MAD, 64 runs (158 atoms): 2,250 to 5,019 s each on 4 vCPUs (AMD EPYC, Intel Xeon).", "r²SCAN relaxation, 125 runs (158 atoms): 89 to 966 s each on 16 vCPUs (AMD EPYC, Intel Xeon).", "HSE06 single point, 4 runs (158 atoms): 521 to 695 s each on 16 vCPUs (AMD EPYC, Intel Xeon)."]}